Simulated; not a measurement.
{"formula": "TiNbPt2", "space_group": "Cmmm", "property": "Bader charges", "method": {"name": "r²SCAN, with Bader's analysis of the density", "program": "our DFT code", "known_error": "In our tests on over 100 crystals, our DFT code's and VASP's mean charges of an element differed by 0.01 e in the median, and by about 0.3 e at most, in perchlorates, where our DFT code's match a calculation with all the electrons."}, "notes": ["A Bader charge is not an oxidation state: in a salt it's usually smaller, and in an alloy it also counts how the atoms share the space.", "Our own script averages the atoms' charges, and gives any maximum of the density on a bond between two like atoms of a non-metal or metalloid to those atoms.", "Electrons between the atoms, as in an electride, count as an atom's unless the density has a maximum there.", "The values leave out spin–orbit coupling.", "The remaining notes are on the crystal's structure and ground state.", "r²SCAN can give a metal moments that are too large, or that the real one lacks, and can choose the wrong order."], "values": {"mean_charges_e": {"Ti": 1.38, "Nb": 1.12, "Pt": -1.25}, "mean_basin_volumes_Å3": {"Ti": 9.9, "Nb": 13.3, "Pt": 19.9}}, "structure": {"cell": {"a": 5.6, "b": 8.035, "c": 2.805}, "sites": [["Ti", "2a", 0, 0, 0], ["Nb", "2b", 0.5, 0, 0], ["Pt", "4f", 0.25, 0.25, 0.5]], "relaxed_in": "r²SCAN", "starting_structure": "a calculated one from the Alexandria database"}, "ground_state": {"method": "r²SCAN", "program": "our DFT code", "energy_above_hull_meV_per_atom": 31, "magnetic_order": "antiferromagnetic"}, "run_times": {"this_property": ["Our DFT code, r²SCAN single point with Bader charges (8 atoms, 1,728 k-points, spin-polarised): 55 s on 16 vCPUs (AMD EPYC)."]}}